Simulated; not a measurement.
{"material": "amorphous SiO₂/largely crystalline HfO₂ with an oxide layer of 75% Ac and 25% Mg", "family": "dipole layers between amorphous silica and largely crystalline hafnia", "design": {"dopant": "Mg", "codopant": "Ac", "share": 75}, "added_cations_1e14_per_cm2": {"Ac": 5.44, "Mg": 1.81}, "method": "Learned potentials made this structure. NEP89 quenched the two films, and PET-MAD relaxed them, and then, with every mass set to 25 u, melted the middle of the stack at 5000 K, held it at 3200 K for 4.5 ps, cooled it to 1400 K in 9 ps and then to 100 K, and relaxed it. r²SCAN at 500 eV (PAW, Γ point, dipole correction) then relaxed it for up to 12 steps, towards 0.12 eV/Å. Atoms tagged 0 stayed where the potentials put them, and those tagged 2 moved as one body. The undoped stacks' and crystalline oxides' values were calculated beforehand in the DFT code, with the same PAW files. A threshold shift is the vacuum step of a blank, which is the same stack with a layer of HfO₂, less this stack's.", "check_against_measurements": "This method missed its check: for six elements, differences between mean shifts were 0.32 V off, where 0.25 was allowed and predicting no change gives 0.44. That supports a large change's direction, and not its size. The other quantities are unchecked. No measured shift was compared for Ac.", "limits": "There is no silicon channel, gate metal or fixed charge, and the layer was put at the interface by hand. The potentials have no explicit long-range electrostatics. PET-MAD's energies favour large dipoles more than r²SCAN's do, so it probably exaggerates differences between layers. The slab's free faces can set its gap. The melt's height is fixed by an assumed volume for each oxide, which the added thickness mostly repeats.", "note": "This is one small glass. Its step scatters from glass to glass by 0.6 to 1.2 V, depending on the layer, so only the mean of many is a prediction. A state's shares are as the DFT code divides it among the atoms, and another division would give other shares.", "zero_of_the_shifts": "The blank only adds HfO₂ to HfO₂, which should shift nothing, yet its vacuum step lies 0.26 ± 0.05 V from that of the stack with no layer, for an unknown cause. So the zero of these shifts is unsure by about that much, and those from the blank were mostly more negative than the measured ones.", "threshold_shift_of_all_cells_V": {"mean": -0.437, "standard_error": 0.076, "cells": 127, "mean_from_the_stack_with_no_layer": -0.168}, "r2SCAN": {"vacuum_step_hafnia_less_silica_eV": -0.642, "slab_gap_eV": 4.032, "highest_filled_state_shares": {"O": 0.95, "Si": 0.03, "Hf": 0.01, "Ac": 0.01, "Mg": 0.01}, "lowest_empty_state_shares": {"O": 0.42, "Si": 0.01, "Hf": 0.56, "Ac": 0.01, "Mg": 0.0}, "threshold_shift_V": -0.154, "largest_force_left_eV_per_angstrom": 0.068, "dopants": {"Ac": {"effective_coordination_number": 5.75, "oxygen_bond_angstrom": 2.547, "share_of_its_oxygens_on_Si": 0.47, "share_of_its_oxygens_on_Hf": 0.57}, "Mg": {"effective_coordination_number": 3.97, "oxygen_bond_angstrom": 1.99, "share_of_its_oxygens_on_Si": 0.5, "share_of_its_oxygens_on_Hf": 0.5}}, "Si_O_Si_bridges": 41, "oxygens_on_one_Si": 14, "O_O_bonds": 0}, "structure_from_the_learned_potentials": {"cell_angstrom": [10.5, 10.5, 29.0], "elements": "O Si O O Si O O O Si O O O Si Si O O Si O O Si Si Si O O O O O O O Si Si O O Si O Si Si O Si O O O O O O O Si O O Si O Si O Si O Si O O O Si O O O Si O O Si Si O O O O O O Hf O O Hf O Hf O Hf O O Hf O O O O O O Hf O O Hf Hf O O Hf O Hf O O O O O O Hf Hf Hf O Hf O Hf Hf O Hf O O O O Hf O O O Hf Hf O O Hf O O O Hf O O Hf O O O Hf O O O Ac O Ac Ac O O Ac Ac O O O O Mg O Ac O O O Mg", "tags": "1110100111100111100000000110110111001101000010001111101001101001000010112221222212112121221121211111221121111122211211221122122112221211122212211111111111111111111", "positions_angstrom": [[1.752, 0.384, 12.053], [0.551, 1.466, 11.761], [5.91, 6.066, 9.11], [5.727, 4.44, 7.21], [4.494, 8.259, 11.615], [9.86, 3.636, 5.81], [4.069, 10.345, 7.549], [7.471, 8.113, 10.298], [1.419, 0.287, 16.317], [6.962, 3.947, 9.687], [4.395, 7.854, 10.046], [3.89, 1.062, 5.206], [5.192, 7.603, 5.994], [8.055, 1.069, 12.546], [9.289, 3.966, 10.934], [3.276, 5.68, 9.034], [1.63, 6.079, 9.174], [2.062, 2.992, 5.559], [9.553, 6.292, 5.968], [6.739, 4.906, 8.367], [4.602, 10.347, 6.003], [10.162, 10.208, 6.436], [0.714, 2.523, 7.746], [4.682, 3.587, 5.122], [3.867, 2.398, 7.465], [9.722, 1.022, 12.536], [2.884, 10.336, 15.886], [0.279, 1.008, 5.639], [8.877, 2.291, 8.927], [8.617, 8.751, 9.294], [3.622, 2.554, 5.845], [1.122, 4.678, 9.907], [7.538, 1.74, 13.882], [7.515, 8.493, 11.867], [6.201, 0.14, 6.171], [4.479, 6.776, 8.838], [0.719, 5.473, 14.045], [0.465, 1.432, 10.18], [4.22, 1.172, 8.491], [3.124, 0.974, 9.778], [7.399, 4.626, 5.234], [4.439, 8.884, 5.296], [8.222, 4.952, 7.681], [5.248, 6.187, 5.2], [5.442, 1.734, 9.331], [1.017, 6.368, 7.675], [5.783, 4.693, 5.617], [9.318, 7.638, 8.304], [0.425, 5.544, 12.33], [0.327, 4.328, 11.287], [4.126, 9.842, 11.725], [3.268, 0.666, 11.391], [0.827, 1.759, 16.685], [8.778, 4.847, 6.134], [7.473, 10.07, 12.309], [7.301, 9.563, 6.674], [8.658, 9.953, 5.895], [1.158, 10.128, 17.891], [1.002, 3.011, 12.024], [10.303, 7.266, 7.06], [3.792, 1.982, 12.167], [10.142, 0.188, 7.99], [4.367, 7.405, 7.364], [8.214, 3.004, 10.195], [7.586, 9.566, 8.276], [0.325, 8.695, 6.406], [10.347, 1.604, 8.757], [0.586, 2.57, 6.131], [7.589, 1.995, 11.269], [6.732, 8.081, 6.271], [9.669, 9.326, 10.357], [1.442, 7.295, 10.152], [8.687, 9.487, 21.864], [5.188, 6.764, 22.063], [1.689, 8.238, 23.449], [6.572, 3.07, 19.412], [3.43, 1.843, 23.872], [10.434, 0.402, 22.342], [5.181, 4.235, 21.866], [10.435, 5.651, 22.349], [8.717, 7.732, 12.61], [5.19, 8.238, 23.453], [4.595, 4.62, 12.696], [8.26, 8.219, 15.49], [6.936, 0.4, 22.35], [3.349, 8.408, 18.93], [6.934, 1.84, 23.878], [8.877, 2.526, 18.515], [10.438, 9.534, 23.816], [1.686, 6.764, 22.061], [8.729, 7.842, 18.162], [10.327, 6.51, 18.477], [1.684, 1.514, 22.057], [0.122, 8.026, 19.827], [8.682, 2.987, 23.454], [8.443, 4.196, 19.689], [6.972, 5.492, 20.187], [5.036, 8.209, 15.711], [4.985, 6.231, 13.798], [5.391, 0.14, 18.08], [1.682, 2.986, 23.45], [6.941, 9.534, 23.826], [6.621, 8.288, 19.457], [1.597, 5.578, 18.076], [3.437, 7.094, 23.872], [10.474, 0.135, 20.202], [1.121, 2.589, 19.505], [7.052, 1.331, 18.488], [0.024, 1.375, 18.56], [1.716, 9.356, 19.783], [10.434, 1.839, 23.874], [3.436, 5.651, 22.348], [8.687, 6.765, 22.062], [9.56, 9.026, 16.616], [1.921, 4.346, 19.609], [8.685, 1.517, 22.06], [8.476, 9.107, 19.763], [6.379, 4.17, 16.632], [3.44, 9.536, 23.824], [10.439, 7.092, 23.877], [10.386, 5.159, 20.13], [4.974, 9.458, 19.642], [5.193, 9.485, 21.868], [5.186, 1.513, 22.064], [3.44, 5.464, 20.331], [8.689, 8.238, 23.45], [6.935, 5.65, 22.351], [8.77, 10.394, 18.125], [7.066, 0.183, 20.206], [3.435, 0.4, 22.347], [6.925, 4.282, 23.827], [1.692, 9.485, 21.863], [0.279, 10.077, 15.394], [5.182, 2.988, 23.452], [8.796, 5.212, 17.995], [0.433, 7.632, 16.892], [5.144, 4.62, 19.671], [8.676, 4.237, 21.869], [6.939, 7.09, 23.878], [1.682, 4.235, 21.867], [4.454, 4.033, 16.683], [10.427, 4.282, 23.823], [3.431, 4.285, 23.824], [4.018, 5.554, 15.4], [2.841, 7.481, 16.531], [4.216, 2.558, 15.367], [6.709, 6.874, 17.06], [8.279, 3.309, 15.615], [1.766, 4.327, 14.336], [1.146, 7.023, 14.249], [5.256, 0.238, 15.506], [4.535, 3.605, 10.535], [6.796, 5.93, 14.45], [5.982, 7.952, 12.322], [3.339, 0.093, 20.274], [3.605, 7.394, 12.625], [8.526, 6.738, 14.235], [7.089, 1.426, 16.526], [0.61, 8.259, 12.071], [9.705, 5.205, 14.637], [3.732, 3.522, 18.568], [4.861, 5.797, 18.06], [3.326, 3.337, 13.771]]}, "structure_after_r2SCAN": {"cell_angstrom": [10.5, 10.5, 29.0], "elements": "O Si O O Si O O O Si O O O Si Si O O Si O O Si Si Si O O O O O O O Si Si O O Si O Si Si O Si O O O O O O O Si O O Si O Si O Si O Si O O O Si O O O Si O O Si Si O O O O O O Hf O O Hf O Hf O Hf O O Hf O O O O O O Hf O O Hf Hf O O Hf O Hf O O O O O O Hf Hf Hf O Hf O Hf Hf O Hf O O O O Hf O O O Hf Hf O O Hf O O O Hf O O Hf O O O Hf O O O Ac O Ac Ac O O Ac Ac O O O O Mg O Ac O O O Mg", "tags": "1110100111100111100000000110110111001101000010001111101001101001000010112221222212112121221121211111221121111122211211221122122112221211122212211111111111111111111", "positions_angstrom": [[1.734, 0.338, 12.02], [0.518, 1.411, 11.76], [5.898, 6.053, 9.113], [5.727, 4.44, 7.21], [4.419, 8.296, 11.562], [9.86, 3.636, 5.81], [4.069, 10.345, 7.549], [7.43, 8.046, 10.248], [0.891, 0.057, 16.133], [6.94, 3.918, 9.654], [4.376, 7.896, 9.991], [3.89, 1.062, 5.206], [5.192, 7.603, 5.994], [8.025, 0.994, 12.469], [9.254, 3.912, 10.867], [3.26, 5.699, 9.024], [1.614, 6.085, 9.187], [2.062, 2.992, 5.559], [9.553, 6.292, 5.968], [6.739, 4.906, 8.367], [4.602, 10.347, 6.003], [10.162, 10.208, 6.436], [0.714, 2.523, 7.746], [4.682, 3.587, 5.122], [3.867, 2.398, 7.465], [9.694, 0.945, 12.518], [2.372, 10.134, 15.732], [0.279, 1.008, 5.639], [8.868, 2.283, 8.844], [8.592, 8.731, 9.3], [3.622, 2.554, 5.845], [1.107, 4.667, 9.893], [7.452, 1.695, 13.758], [7.432, 8.433, 11.818], [6.201, 0.14, 6.171], [4.479, 6.776, 8.838], [0.423, 5.332, 14.028], [0.428, 1.407, 10.177], [4.22, 1.172, 8.491], [3.073, 0.991, 9.729], [7.399, 4.626, 5.234], [4.439, 8.884, 5.296], [8.222, 4.952, 7.681], [5.248, 6.187, 5.2], [5.444, 1.694, 9.33], [1.017, 6.368, 7.675], [5.783, 4.693, 5.617], [9.318, 7.638, 8.304], [0.299, 5.476, 12.307], [0.28, 4.28, 11.245], [4.167, 9.904, 11.656], [3.234, 0.68, 11.338], [0.269, 1.521, 16.497], [8.778, 4.847, 6.134], [7.421, 10.009, 12.237], [7.301, 9.563, 6.674], [8.658, 9.953, 5.895], [0.598, 9.899, 17.708], [0.969, 2.968, 11.985], [10.303, 7.266, 7.06], [3.712, 1.99, 12.131], [10.142, 0.188, 7.99], [4.367, 7.405, 7.364], [8.179, 2.95, 10.125], [7.586, 9.566, 8.276], [0.325, 8.695, 6.406], [10.347, 1.604, 8.757], [0.586, 2.57, 6.131], [7.608, 1.899, 11.171], [6.732, 8.081, 6.271], [9.605, 9.315, 10.381], [1.404, 7.291, 10.163], [8.134, 9.283, 21.692], [4.634, 6.561, 21.892], [1.135, 8.035, 23.277], [6.046, 2.859, 19.308], [2.876, 1.639, 23.701], [9.881, 0.198, 22.171], [4.627, 4.031, 21.695], [9.881, 5.447, 22.178], [8.579, 7.638, 12.603], [4.636, 8.034, 23.282], [4.202, 4.71, 12.598], [7.696, 8.072, 15.41], [6.382, 0.197, 22.178], [2.831, 8.248, 18.797], [6.38, 1.636, 23.706], [8.345, 2.345, 18.362], [9.884, 9.33, 23.644], [1.132, 6.56, 21.889], [8.236, 7.677, 18.084], [9.815, 6.309, 18.329], [1.131, 1.311, 21.885], [-0.283, 7.777, 19.678], [8.128, 2.783, 23.282], [7.893, 3.997, 19.518], [6.424, 5.306, 19.996], [4.549, 7.832, 15.307], [4.658, 6.306, 13.856], [4.886, -0.077, 17.864], [1.129, 2.782, 23.278], [6.387, 9.33, 23.654], [6.072, 8.117, 19.319], [1.049, 5.322, 17.912], [2.884, 6.89, 23.701], [9.898, -0.076, 20.018], [0.593, 2.352, 19.316], [6.515, 1.171, 18.264], [-0.525, 1.172, 18.359], [1.183, 9.168, 19.609], [9.881, 1.636, 23.702], [2.882, 5.447, 22.176], [8.133, 6.561, 21.89], [9.044, 8.841, 16.485], [1.388, 4.112, 19.442], [8.131, 1.314, 21.889], [7.905, 8.974, 19.604], [5.837, 3.995, 16.684], [2.886, 9.333, 23.653], [9.885, 6.888, 23.706], [9.83, 4.942, 19.978], [4.436, 9.315, 19.466], [4.639, 9.281, 21.696], [4.632, 1.31, 21.892], [2.888, 5.243, 20.176], [8.135, 8.034, 23.279], [6.381, 5.446, 22.18], [8.202, 10.234, 17.941], [6.502, 0.019, 20.033], [2.881, 0.197, 22.175], [6.372, 4.079, 23.656], [1.138, 9.282, 21.692], [-0.222, 9.806, 15.207], [4.628, 2.785, 23.281], [8.267, 5.026, 17.823], [-0.129, 7.392, 16.723], [4.596, 4.414, 19.498], [8.123, 4.033, 21.698], [6.386, 6.887, 23.707], [1.129, 4.032, 21.695], [3.926, 3.836, 16.549], [9.874, 4.079, 23.652], [2.877, 4.082, 23.653], [3.606, 5.317, 15.244], [2.336, 7.212, 16.428], [3.801, 2.388, 15.209], [6.23, 6.604, 17.028], [7.808, 3.31, 15.487], [1.358, 4.112, 14.387], [1.004, 6.83, 14.284], [4.737, 0.107, 15.288], [4.455, 3.648, 10.542], [6.448, 5.691, 14.446], [5.883, 7.923, 12.262], [2.808, -0.067, 20.114], [3.414, 7.524, 12.527], [8.123, 6.617, 14.152], [6.535, 1.329, 16.328], [0.554, 8.204, 12.146], [9.373, 5.16, 14.53], [3.189, 3.297, 18.44], [4.238, 5.645, 17.93], [3.027, 3.405, 13.662]]}, "run_times": ["melt and quench of 2 cells with the learned potential PET-MAD, 64 runs (163 atoms): 2,132 to 4,833 s each on 4 vCPUs (AMD EPYC, Intel Xeon).", "r²SCAN relaxation, 127 runs (163 atoms): 269 to 2,180 s each on 16 vCPUs (AMD EPYC, Intel Xeon).", "HSE06 single point, 4 runs (163 atoms): 701 to 1,604 s each on 16 vCPUs (AMD EPYC, Intel Xeon)."]}